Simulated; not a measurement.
{"formula": "CaMnO3", "space_group": "Pnma", "property": "band gap", "method": {"name": "HSE06, without phonons or spin–orbit coupling", "program": "dft", "known_error": "In our tests on 44 magnetic insulators of 3d metals, HSE06 missed the measured gap, mostly an edge of absorption, by 0.7 eV on average, and was usually too wide."}, "notes": ["Excitations within a partly filled d shell can absorb light far below this gap.", "The remaining notes are on the crystal's structure and ground state.", "r²SCAN+U can choose the wrong magnetic order, or give one to a crystal that really has none."], "structure": {"cell": {"a": 5.282, "b": 7.432, "c": 5.248}, "sites": [["Ca", "4c", 0.0385, 0.25, 0.4927], ["Mn", "4a", 0, 0, 0], ["O", "4c", 0.4876, 0.25, 0.5697], ["O", "8d", 0.2121, 0.5362, 0.7111]], "relaxed_in": "r²SCAN+U (U = 1.7 eV on Mn)", "starting_structure": "a calculated one from the Materials Project"}, "values": {"band_gap_eV": 2.55, "gap_type": "direct", "valence_top_at": "Γ", "conduction_bottom_at": "Γ", "least_direct_gap_eV": 2.55, "sizes_of_the_largest_moments_within_atomic_spheres_μB": {"Mn": 2.56}}, "measured": ["The measured optical gap is 1.55 eV, at room temperature, from the onset of optical conductivity, taken here to be of the form with space group Pnma (quoted by Sotoudeh et al., arXiv:1610.07548, 2016).", "A measured optical gap includes the effect of vibrations, which usually narrow it, by as much as 1 eV in the widest gaps. The exciton's binding lowers it too, and only some calculations include that. It can lie above a calculated one where the gap is indirect or forbidden, or where it is read from a Tauc plot, which depends on the kind of transition that is assumed.", "Measured: band gap 1.55 eV (onset of optical conductivity).", "Measured: ordered moment 2.7 μB (perovskite, for Mn, 97% of Mn as Mn4+).", "Measured: ordered moment 2.75 μB (orthorhombic perovskite, for Mn)."], "ground_state": {"method": "r²SCAN+U", "program": "dft", "energy_above_hull_meV_per_atom": 12, "band_gap_eV": 1.56, "magnetic_order": "antiferromagnetic"}, "run_times": {"this_property": ["HSE06 single point with band energies (20 atoms, 32 k-points, bands at 5 k-points, spin-polarised): 2.9 min on 16 vCPUs (AMD EPYC)."]}}